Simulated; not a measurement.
{"property": "XPS core-level shifts at a defect", "host": "bixbyite Y₂O₃", "formula": "Y2O3", "space_group": "Ia-3", "defect": "Ge on a site of Y next to Zr on a site of Y", "symbol": "Ge_Y–Zr_Y(-2)", "charge": -2, "series": ["Core-level shifts of Ge in bixbyite Y₂O₃", "Core-level shifts of the host's atoms around a guest on a site of Y next to Zr on a site of Y in bixbyite Y₂O₃"], "method": "Every value is calculated by DFT, and not measured, in the plane-wave PAW program VASP 6.6.1. The cell has 160 sites, on a lattice from r²SCAN in our DFT code, with one mean-value k-point, a cutoff of 410 eV, a finer grid for the density than usual and the PAW files Ge_d_GW, O, Y_sv and Zr_sv. The start is the lowest state of this charge in an earlier search of many sites, shapes and spins, in r²SCAN and HSE06. Its relaxation is in the meta-GGA r²SCAN, as a closed shell. That state's bonds, charges and core levels are used to choose at most three atoms, within 5.5 Å of the defect. On that structure, r²SCAN, the screened hybrid HSE06 and the GGA PBEsol give each one's binding energy as the difference of two total energies (ΔSCF), without and with a whole core hole. Its electron leaves the cell, the valence electrons relax, and the atoms and the other core electrons are held. The hole has no spin, and there is no spin–orbit coupling. Such an energy holds a constant of the PAW file, so only its shift is given, from a reference in the same supercell. Our own code aligns each cell with the perfect one by its far atoms' core levels, and takes out the potential of a charged defect's images, as Kumagai and Oba's point charges (Phys. Rev. B 89, 195205) in the crystal's calculated static permittivity. Bader charges are from critic2, with the smooth valence density summed in the whole density's basins, so they can differ from all-electron ones. The warm-ups start from neutral atoms' density, which in a charged cell draws a harmless warning from VASP's mixer (BRMIX).", "definitions": "A positive shift is to a higher binding energy. It's that between two peaks of one sample, with one Fermi level, in the limit of few defects. A defect that moves the Fermi level also moves all the peaks together, which isn't counted. A charged defect's own potential is counted, with no screening by free carriers or by a nearby defect of the other sign. The initial-state part is from the Kohn–Sham core level in the ground state, and the screening part is the rest, which is negative where the electrons screen the hole better than at the reference. The final state is the one that an SCF with a closed shell reached, and there are no satellites, widths or intensities. Few atoms lie beside a dilute defect, so a shift doesn't show that its peak could be seen. A small v is a vacancy.", "lab_check": "This method missed its lab check, whose mark was a mean miss of 25%. On 36 shifts of a host's atom with one or two known bonds changed, r²SCAN's mean miss was 0.63 eV, or 56% of the measured shifts' mean size (59% in HSE06 and 52% in PBEsol). Of the 34 that were measured at 0.3 eV or more, it gave 33 the right sign and 1 almost no shift, but it gave the smaller shift of Si–H in silicon the wrong sign. All are lines of O, C, Si, Ge or As, so no metal's line was checked, and none was measured at a lone defect in a bulk crystal. They are of the same bond at a surface, at an interface or in a film, where its strain, screening and charge differ. Our shift was too large in 13 of the 14 where our defect was charged (mostly O–H), and too small in 15 of the 22 where it was neutral. On 6 shifts between two forms of a guest, mostly in heavily doped or implanted samples, r²SCAN's mean miss was 2.55 eV (89%), with every sign right. Most of that miss is from two shifts in SiO₂ between forms of opposite charge, which it made about 2.5 times too large.", "known_error": "In our tests in r²SCAN, a cell about twice as large moved 35 shifts at 16 charged defects by a mean 0.02 eV (1.5% of their mean size) and at most 0.08, and 12 shifts at 6 neutral ones by a mean 0.04 eV (6%) and at most 0.15, at a deep defect in silicon. A cutoff of 600 eV with harder PAW files for the light elements moved 20 shifts by a mean 0.01 eV (0.7%). Like atoms' core levels in the perfect cells differ by up to 0.04 eV, and mostly by under 0.01, so a shift of under 0.1 eV means little. Searching 61 defects again, with three times the random moves, found a lower state at 7 of their 183 stable charges (4%).", "lines": [{"line": "Ge 2p", "atom": "Ge1", "which": "the defect's own Ge", "neighbours_in_r²SCAN": "2 O at 1.99 to 2.04 Å", "Bader_charge_in_r²SCAN_e": 0.18, "against": "the line of Ge_Y(+1) in the same crystal", "shift_eV": {"r²SCAN": -3.92, "HSE06": -4.0, "PBEsol": -3.55}, "agreement_between_methods": "The three methods agree on the sign. They span 0.45 eV, or 12% of their mean size.", "parts_in_r²SCAN_eV": {"initial_state": -3.2, "screening": -0.72}, "alignment_and_images_included_in_r²SCAN_eV": -0.64, "reference_sites_in_r²SCAN": [{"neighbours": "4 O at 1.82 Å", "Bader_charge_e": 2.39}], "shift_in_r²SCAN_in_a_cell_of_320_sites_eV": -3.92}, {"line": "Zr 3d", "atom": "Zr2", "which": "the defect's own Zr", "neighbours_in_r²SCAN": "6 O at 1.97 to 2.26 Å", "Bader_charge_in_r²SCAN_e": 2.61, "against": "the line of Zr_Y(+1) in the same crystal", "no_value": {"r²SCAN": "With the core hole, the electrons didn't pass our tests of convergence."}}, {"line": "O 1s", "atom": "O3", "which": "the O whose bonds the defect changes most, or one of several such, which is on or near a site of its own, 2.0 Å from the nearest part of the defect", "neighbours_in_r²SCAN": "1 Zr at 1.97 Å and 2 Y at 2.21 to 2.32 Å", "Bader_charge_in_r²SCAN_e": -1.36, "against": "the line of O in the perfect crystal", "shift_eV": {"r²SCAN": -0.95, "HSE06": -0.96, "PBEsol": -0.87}, "agreement_between_methods": "The three methods agree on the sign. They span 0.09 eV, or 10% of their mean size.", "parts_in_r²SCAN_eV": {"initial_state": -0.75, "screening": -0.2}, "alignment_and_images_included_in_r²SCAN_eV": -0.43, "reference_sites_in_r²SCAN": [{"neighbours": "4 Y at 2.25 to 2.33 Å", "Bader_charge_e": -1.47}], "shift_in_r²SCAN_in_a_cell_of_320_sites_eV": -0.94}], "structure_in_r²SCAN": {"shape": "One Ge lies 0.85 Å from a 6-fold site of Y, with 2 O at 1.99 to 2.04 Å. One Zr lies on a 6-fold site of Y, with 6 O at 1.97 to 2.26 Å. Those two atoms are 3.80 Å apart. The site of Y that holds Ge is of kind 2 of 2, which has 6 O at 2.25 to 2.33 Å in the perfect crystal. The site of Y that holds Zr is of kind 1 of 2, which has 6 O at 2.28 Å in the perfect crystal.", "largest_force_eV_per_Å": 0.03, "triplet_above_the_closed_shell_at_this_structure_and_k_point_eV": 1.22, "nearest_and_most_shifted_atoms": {"columns": "atom, x, y and z (Å from the defect's middle), Bader charge (e), and initial-state shift (eV; Ge 2p, O 1s, Y 3d and Zr 3d) from its own site in the perfect crystal, or for one of the defect's own atoms from its reference", "rows": ["Ge1 1.485 0.249 -1.157 +0.18 -3.20", "Zr2 -1.485 -0.249 1.157 +2.61 -1.20", "O3 -0.359 1.297 0.678 -1.36 -0.75", "O4 2.534 0.777 -2.767 -1.42 -0.27", "O5 2.512 -1.323 -0.364 -1.42 -0.20", "O6 -0.733 -1.795 0.033 -1.41 -0.57", "O7 -2.832 0.668 -0.248 -1.45 -0.15", "O8 -0.146 -1.158 2.625 -1.45 -0.20", "O9 -2.936 -1.562 2.190 -1.46 -0.22", "O10 -2.515 1.194 2.551 -1.45 -0.35", "O11 -0.592 1.537 -2.976 -1.44 -1.02", "Y12 3.791 2.367 -1.773 +2.14 -0.60", "Y13 3.778 -0.110 1.060 +2.12 -0.61", "Y14 1.292 2.698 1.094 +2.15 -0.62", "Y15 -1.402 2.329 -1.118 +2.21 -0.29", "Y16 1.150 -2.476 1.097 +2.21 -0.24", "O17 -0.214 -1.806 -3.433 -1.43 -1.29", "O18 2.895 3.714 -0.226 -1.47 -0.62", "Y19 -1.434 -0.190 -4.117 +2.21 -0.81", "Y20 1.181 -3.228 -4.167 +2.19 -0.62"]}, "references": {"Ge_Y(+1)": "One Ge lies on a 6-fold site of Y, with 4 O at 1.82 Å. The site of Y that holds Ge is of kind 2 of 2, which has 6 O at 2.25 to 2.33 Å in the perfect crystal.", "Zr_Y(+1)": "One Zr lies on a 6-fold site of Y, with 6 O at 2.11 to 2.21 Å. The site of Y that holds Zr is of kind 2 of 2, which has 6 O at 2.25 to 2.33 Å in the perfect crystal."}, "primitive_cell_Å": ["5.3045 5.3045 5.3045", "5.3045 -5.3045 -5.3045", "-5.3045 5.3045 -5.3045"], "supercell_matrix": [[-1, 1, 0], [0, -1, 1], [1, 2, 1]], "nearest_image_Å": 15}, "run_times": ["r²SCAN relaxation in VASP, with core levels and a triplet's single point, 3 runs (160 atoms): 1,069 to 3,216 s each on 16 vCPUs (AMD EPYC, Intel Xeon).", "r²SCAN relaxation of the perfect cell in VASP, with core levels (160 atoms): 748 s on 16 vCPUs (AMD EPYC).", "r²SCAN single point in VASP, and its Bader charges in critic2, 4 runs (160 atoms): 571 to 1,003 s each on 16 vCPUs (AMD EPYC, Intel Xeon).", "r²SCAN single points without a core hole and with each, in VASP, from a semilocal warm-up, 4 runs (160 atoms): 994 to 8,108 s each on 16 vCPUs (AMD EPYC, Intel Xeon).", "HSE06 single point without a core hole, in VASP, from a semilocal warm-up, 3 runs (160 atoms): 3,245 to 5,679 s each on 16 vCPUs (AMD EPYC, Intel Xeon).", "HSE06 single point with a core hole, in VASP, from a semilocal warm-up, 4 runs (160 atoms): 2,953 to 5,192 s each on 16 vCPUs (AMD EPYC, Intel Xeon).", "PBEsol single points without a core hole and with each, in VASP, from a semilocal warm-up, 3 runs (160 atoms): 345 to 2,442 s each on 16 vCPUs (AMD EPYC, Intel Xeon).", "PBEsol single point without a core hole, in VASP, from a semilocal warm-up (160 atoms): 372 s on 16 vCPUs (AMD EPYC).", "r²SCAN relaxation in VASP, with core levels and a triplet's single point, 3 runs (320 atoms): 3,509 to 6,471 s each on 32 vCPUs (AMD EPYC).", "r²SCAN relaxation of the perfect cell in VASP, with core levels (320 atoms): 2,087 s on 32 vCPUs (AMD EPYC).", "r²SCAN single points without a core hole and with each, in VASP, from a semilocal warm-up, 3 runs (320 atoms): 1,948 to 3,916 s each on 32 vCPUs (AMD EPYC)."]}